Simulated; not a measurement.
{"formula": "In4Se3S", "space_group": "P6_3mc", "property": "lattice thermal conductivity", "of": {"temperature_K": 300}, "method": {"name": "the phonons' Boltzmann equation with three-phonon, four-phonon and isotope scattering, and wave-like tunnelling between branches, on forces from r²SCAN+rVV10", "program": "The DFT code, phono3py 4.13 and FourPhonon 1.3, with our own scripts for the force constants", "known_error": "In our test of r²SCAN+rVV10 near 300 K on 14 crystals of layers or chains, and none of molecules, it was typically a factor of 1.4 from the measured value, and mostly too high."}, "notes": ["Se and S are ordered here on sites with like surroundings, over which a real sample may mix them at random. The conductivity is the ordered model's. Scattering by disorder is left out, so the disordered alloy's may be several times lower, above all where it mixes unlike masses.", "The conductivity is a mean over directions, for the perfect lattice as it is at 0 K, whether or not that survives to this temperature.", "The force constants were fitted to the forces in 84 randomly displaced supercells, with Born charges found by perturbation theory with r²SCAN.", "Across weak bonds the value is the least sure: in three layered crystals, other random supercells moved it by 11 to 24%, and the ratio of the best direction to the worst by up to 37%.", "The strongest bonds set the cubic forces' share, which says little of a loosely held atom.", "The carriers' medians are weighted by the heat that each mode carries, and that of the free path needn't be the product of the other two. These medians follow whichever modes still carry the heat, so more scattering can raise them.", "The carriers' speed along a direction is only its part that way, and the figures that name no direction are of the mean.", "Branches are counted from the lowest at each wavevector.", "The phonons' mesh has 507 wavevectors, and a listed mode's share of the heat is that of all its equivalent wavevectors together. The modes nearest Γ also stand for the longer waves that the mesh misses, so their shares, and those of the lowest frequencies, depend on the mesh. The four-phonon rates are sampled at random, so the lifetime and share of a mode that is scattered mostly that way can be far off.", "Tunnelling between branches is in the conductivity, and is left out of the shares of the heat and of the medians.", "The grains' walls are taken to scatter every phonon. The values by axis within one grain have the bulk crystal's tunnelling.", "An element's sites are numbered in the order in which the structure lists them.", "Wavevectors q are in the reciprocal axes of the conventional cell."], "caution": "Some of these results are doubtful; see the notes after them.", "structure": {"cell": {"a": 3.981, "c": 33.458}, "sites": [["In", "2a", 0, 0, 0], ["In", "2a", 0, 0, 0.0834], ["In", "2b", "1/3", "2/3", 0.2467], ["In", "2b", "1/3", "2/3", 0.3299], ["Se", "2a", 0, 0, 0.2083], ["Se", "2a", 0, 0, 0.3684], ["Se", "2b", "1/3", "2/3", 0.9615], ["S", "2b", "1/3", "2/3", 0.1164]], "relaxed_in": "r²SCAN+rVV10", "starting_structure": "a calculated one, made by putting other elements into a structure from the Materials Project or the Crystallography Open Database and relaxing it with the learned potential PET-OMat"}, "values": {"conductivity_W_per_m_K": 7.6, "conductivity_by_axis_W_per_m_K": {"a": 11, "b": 11, "c": 0.85}, "isotopically_pure_conductivity_W_per_m_K": 7.8, "conductivity_in_100_nm_grains_W_per_m_K": 4.2, "conductivity_by_axis_within_one_100_nm_grain_W_per_m_K": {"a": 6.1, "b": 6.1, "c": 0.38}, "frequency_below_which_heat_is_carried_in_100_nm_grains_cm-1": {"50%": 51, "90%": 84}, "percent_of_heat_by_the_lowest_three_branches_in_100_nm_grains": 14, "lattice_thermal_diffusivity_mm2_per_s": 5.6, "isochoric_heat_capacity_MJ_per_m3_K": 1.37, "heat_carriers": {"median_free_path_nm": 75, "median_speed_km_per_s": 1.6, "median_lifetime_ps": 39, "percent_of_heat_capacity_that_carries_half_the_heat": 2.8}, "heat_carriers_along_the_best_direction": {"median_speed_km_per_s": 1.3, "median_lifetime_ps": 38, "percent_of_heat_capacity_that_carries_half_the_heat": 2.0}, "heat_carriers_along_the_worst_direction": {"median_speed_km_per_s": 1.1, "median_lifetime_ps": 84, "percent_of_heat_capacity_that_carries_half_the_heat": 0.16}, "frequency_below_which_heat_is_carried_cm-1": {"50%": 43, "90%": 78}, "percent_of_heat_by_frequency_cm-1": {"0 to 20": 13, "20 to 30": 20, "30 to 40": 11, "40 to 50": 19, "50 to 60": 14, "60 to 70": 7, "70 to 80": 8, "80 to 90": 5, "over 90": 4}, "percent_of_heat_by_branch": {"1": 7, "2": 9, "3": 4, "4": 4, "5": 7, "6": 6, "7 to 48": 63}, "modes_that_carry_the_most_heat": [{"branch": 8, "at": "q = (1/13, 0, 0)", "equivalent_wavevectors": 6, "frequency_cm-1": 27, "speed_km_per_s": 3.4, "lifetime_ps": 130, "percent_of_heat": 5.0}, {"branch": 8, "at": "q = (1/13, 0, 1/3)", "equivalent_wavevectors": 12, "frequency_cm-1": 27, "speed_km_per_s": 3.2, "lifetime_ps": 82, "percent_of_heat": 4.9}, {"branch": 2, "at": "q = (1/13, 0, 1/3)", "equivalent_wavevectors": 12, "frequency_cm-1": 16, "speed_km_per_s": 1.9, "lifetime_ps": 150, "percent_of_heat": 3.2}, {"branch": 2, "at": "q = (1/13, 0, 0)", "equivalent_wavevectors": 6, "frequency_cm-1": 16, "speed_km_per_s": 2.0, "lifetime_ps": 200, "percent_of_heat": 2.5}, {"branch": 9, "at": "q = (1/13, 1/13, 1/3)", "equivalent_wavevectors": 12, "frequency_cm-1": 43, "speed_km_per_s": 2.6, "lifetime_ps": 64, "percent_of_heat": 1.6}, {"branch": 1, "at": "q = (1/13, 0, 1/3)", "equivalent_wavevectors": 12, "frequency_cm-1": 12, "speed_km_per_s": 1.6, "lifetime_ps": 95, "percent_of_heat": 1.6}, {"branch": 6, "at": "q = (2/13, 1/13, 1/3)", "equivalent_wavevectors": 24, "frequency_cm-1": 40, "speed_km_per_s": 1.7, "lifetime_ps": 62, "percent_of_heat": 1.2}, {"branch": 1, "at": "q = (1/13, 0, 0)", "equivalent_wavevectors": 6, "frequency_cm-1": 10, "speed_km_per_s": 1.6, "lifetime_ps": 100, "percent_of_heat": 1.1}], "heat_capacity_weighted_anharmonic_linewidth_percent_of_frequency": 0.81, "cubic_forces_at_classical_thermal_displacements_percent_of_harmonic": 19, "four_phonon_percent_of_heat_carrying_phonons_scattering": 15, "tunnelling_percent_of_conductivity": 1}, "ground_state": {"method": "r²SCAN+rVV10", "program": "dft", "energy_above_hull_meV_per_atom": 8, "magnetic_order": "none"}, "notes_on_the_results": {"notes": ["The conductivity would be 23% higher without four-phonon scattering, and 11% lower in the relaxation-time approximation.", "Our own correction for the longest sound waves, which phono3py's mesh samples poorly, gives 9% of the conductivity.", "By the fitted force constants, the lowest optical mode at Γ is 12 cm⁻¹, moving the atoms mostly perpendicular to c, with 60% of its kinetic energy on In (30% on In4 and 29% on In3) and 40% on Se (20% on Se1 and 20% on Se2); and the lowest mode of the waves that double the cell, at A, is 7 cm⁻¹, moving the atoms mostly perpendicular to c, with 63% of its kinetic energy on In (16% on In4 and 16% on In3) and 33% on Se (11% on Se1 and 11% on Se2). Under 40 cm⁻¹ the fit can be off by tens of cm⁻¹, and can hide a weak instability.", "In its harmonic spectrum, by frozen waves, a mode at Γ or on the zone's boundary is too soft, beside the calculation's noise, to be sure of its frequency or that it's real.", "The remaining notes are on the crystal's structure and ground state.", "At its size, the gap in r²SCAN+rVV10 is typically 20 to 40% too narrow, by our tests, and can be under half the real one."]}, "run_times": {"this_property": ["Drawing of randomly displaced supercells: 1 s on 4 vCPUs (Intel Xeon).", "r²SCAN+rVV10 single point, 5 runs: from 3 s (80 atoms, 4 k-points) to 4 s (80 atoms, 12 k-points) on one H100 GPU, summing to 19 s.", "r²SCAN+rVV10 single point, 33 runs: from 12 s (64 atoms, 4 k-points) to 86 s (80 atoms, 12 k-points) on 16 vCPUs, summing to 16 min.", "r²SCAN+rVV10 single point, 50 runs: from 31 s (48 atoms, 9 k-points) to 3.8 min (80 atoms, 4 k-points) on 4 vCPUs, summing to 79 min.", "r²SCAN DFPT permittivity and Born charges with their ground state (16 atoms, 64 k-points, further k-points of its own for the field's response): 2.7 min on 4 vCPUs (AMD EPYC 9R05).", "phono3py and FourPhonon, phonon Boltzmann transport with three-phonon scattering and randomly sampled four-phonon processes, after a fit of force constants to given forces (16 atoms, 507 three-phonon q-points): 5.7 min on 16 vCPUs (AMD EPYC).", "Together these used 11 vCPU-hours and 19 s of an H100."]}}